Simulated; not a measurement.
{"material": "amorphous Si₉₂Zr₈ oxynitride with 17% N", "nominal_atomic_percent": {"N": 11.02, "O": 53.81, "Si": 32.36, "Zr": 2.81}, "how_its_cells_were_made": "The learned potential PET-MAD-S 1.6 cooled 6 melts of about 100 atoms (starting temperature 4100 to 4500 K) at 89 to 99 K/ps, with its pressure corrected to DFT's, to 45% of their starting temperature, and then to 300 K in a few ps. VASP, in r²SCAN+rVV10 without spin, then relaxed each glass's atoms and volume at 0 K. Springs kept the hot anions from pairing. So fast a quench leaves more disorder than a real glass has, and the composition may really crystallise or unmix.", "cell": "Number 3 of 6. One cell's values scatter about the glass's.", "atoms_in_the_cell": {"N": 12, "O": 56, "Si": 34, "Zr": 3}, "structure": {"method": "A learned potential's quench, last relaxed in r²SCAN+rVV10 by our DFT code.", "cubic_cell_side_angstrom": 11.074, "positions_angstrom": {"N": [[2.59, 9.18, 2.42], [0.21, 5.83, 9.15], [7.94, 0.82, 6.93], [6.6, 2.61, 8.82], [9.13, 1.65, 9.95], [3.46, 2.87, 8.17], [1.01, 4.23, 2.45], [9.8, 1.73, 1.64], [2.47, 2.83, 1.1], [8.49, 3.95, 5.69], [11.07, 3.56, 10.87], [9.23, 9.44, 6.88]], "O": [[0.01, 10.4, 2.14], [4.27, 5.09, 7.03], [6.75, 5.61, 7.31], [10.54, 8.68, 4.81], [8.01, 3.46, 0.56], [6.39, 7.79, 3.21], [4.85, 7.55, 6.81], [7.75, 2.66, 3.37], [7.55, 10.18, 9.86], [2.19, 10.24, 9.36], [6.37, 7.97, 10.82], [3.75, 8.95, 11.07], [6.91, 5.4, 10.45], [0.98, 1.47, 3.16], [6.85, 10.31, 4.04], [10.78, 6.09, 4.14], [6.77, 9.13, 6.38], [5.52, 3.63, 3.74], [2.86, 5.06, 9.37], [4.62, 1.17, 4.8], [4.19, 10.2, 6.52], [10.78, 2.04, 6.45], [3.8, 6.71, 3.33], [10.41, 4.85, 6.88], [0.97, 1.19, 8.37], [1.62, 5.67, 0.37], [9.43, 5.73, 0.1], [10.6, 10.24, 9.18], [4.4, 9.03, 4.3], [8.48, 6.95, 6.12], [5.24, 9.89, 2.0], [9.7, 0.47, 4.1], [0.27, 7.52, 7.0], [0.55, 0.87, 10.88], [3.02, 2.94, 3.85], [4.61, 1.91, 10.49], [9.46, 4.34, 2.52], [7.38, 5.62, 1.95], [4.89, 6.09, 0.91], [6.33, 2.76, 5.88], [6.83, 5.3, 4.69], [8.95, 4.16, 9.2], [0.55, 10.42, 6.49], [3.21, 0.22, 0.86], [7.64, 7.92, 8.53], [1.79, 5.15, 7.06], [5.43, 9.34, 8.64], [5.15, 1.18, 7.48], [5.03, 6.49, 9.18], [1.84, 7.8, 4.58], [4.71, 1.81, 2.13], [2.42, 1.09, 6.2], [1.08, 8.99, 0.2], [2.24, 7.55, 9.45], [0.26, 7.86, 2.42], [10.91, 3.58, 4.58]], "Si": [[3.17, 8.14, 3.68], [7.76, 5.48, 6.05], [7.97, 5.22, 0.57], [8.73, 2.96, 2.11], [4.51, 2.35, 3.65], [0.91, 0.95, 6.79], [3.77, 9.86, 1.36], [0.83, 0.05, 9.5], [7.04, 3.57, 4.62], [6.7, 1.91, 7.19], [10.65, 0.73, 2.8], [1.33, 4.11, 0.78], [10.13, 3.52, 5.98], [2.36, 8.92, 10.27], [10.21, 4.84, 10.03], [0.41, 5.91, 7.45], [10.82, 8.98, 6.4], [1.75, 6.08, 9.89], [5.69, 6.48, 10.66], [5.78, 9.27, 3.41], [10.42, 1.95, 11.06], [8.04, 2.92, 9.76], [4.79, 2.32, 8.92], [6.71, 8.86, 9.54], [8.04, 8.24, 7.0], [5.23, 9.1, 7.05], [4.0, 0.72, 6.23], [3.05, 4.43, 7.87], [0.33, 7.57, 3.99], [10.79, 4.66, 3.4], [5.26, 6.19, 7.61], [3.75, 1.75, 0.8], [0.98, 9.16, 1.8], [1.85, 2.79, 2.76]], "Zr": [[8.86, 11.03, 8.7], [5.6, 6.01, 2.86], [8.33, 10.72, 5.28]]}}, "density": {"method": "The volume that VASP's r²SCAN+rVV10 gave after the learned potential's quench.", "known_error": "It was 4% from the measured density (root mean square) in 45 oxide glasses and dense films.", "g_per_cm3": 2.8}, "thermal_conductivity": {"method": "Calculated by the harmonic theory of Allen and Feldman, in r²SCAN+rVV10 without spin, by our plane-wave PAW DFT code. That relaxed the cell's atoms again at its volume, to 0.003 eV/Å, and found its force constants by perturbation theory, at 500 eV and Γ. They were interpolated to 4×4×4 wavevectors, with the long-ranged forces of the Born charges. A mode's diffusivity sums its couplings to the others by the heat flux, and we gave that sum's delta function a Gaussian's standard deviation of 1.5 meV, which is four spacings of the lower half of the modes. The modes have Bose–Einstein statistics, and the structure is frozen at every temperature. Anharmonicity, the long free paths of sound waves, any electrons' heat and a film's interfaces are left out.", "known_error": "It usually reads low, and it failed its check on films. For about 55 bulk oxide glasses at room temperature, it gave a median 0.8 of the measured value, and 0.65 to 1.1 for eight in ten. About a quarter of those were measured as diffusivities, which we multiplied by our own heat capacities. For 19 oxide and nitride films the median was 0.8 too, but that range was 0.5 to 1.6, and it predicted the changes between one laboratory's films no better than assuming none. In–Zn and In–Ga–Zn oxides read 0.45 to 0.75, and no oxide of Hf or Zr could be checked. Other temperatures are nearly unchecked, and the cold values can be much lower still, as Si₃N₄'s was at 100 K.", "at_300_k_w_per_m_k": 0.899, "along_x_y_and_z_at_300_k_w_per_m_k": [0.899, 0.94, 0.86], "by_temperature_w_per_m_k": {"100 K": 0.405, "150 K": 0.59, "200 K": 0.724, "250 K": 0.823, "300 K": 0.899, "400 K": 1.01, "500 K": 1.07, "600 K": 1.12}}, "dielectric_response": {"method": "Perturbation theory in r²SCAN+rVV10 by our DFT code, on a shifted 2×2×2 mesh, with the ions' part from the harmonic modes at Γ. One soft mode can dominate that part in a cell.", "known_error": "These weren't themselves checked against measurements. In 356 oxide cells both constants were a median 2% above those of a method in VASP, whose static constant erred by about 25% against measured oxides. That one was 1.6 to 1.8 times too high for five of nine films with much La or Zr, and only 0.4 to 0.6 of the four highest measured constants, those of Nb₂O₅, SrTa₂O₆, LaLuO₃ and a bismuth borate.", "electronic_dielectric_constant": 2.76, "static_dielectric_constant": 5.83, "mean_born_charges_e": {"N": -2.13, "O": -1.77, "Si": 3.29, "Zr": 4.31}}, "run_times": ["r²SCAN+rVV10 relaxation, perturbation theory with a field and Allen–Feldman sums in our DFT code (105 atoms): 486 s on 16 vCPUs (AMD EPYC)."]}